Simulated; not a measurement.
{"material": "amorphous Sb₃₈S₂₄Te₂₄Se₁₄", "nominal_atomic_percent": {"S": 24.0, "Sb": 38.0, "Se": 14.0, "Te": 24.0}, "how_its_cells_were_made": "A learned potential (a NEP) cooled 6 melts of about 100 atoms (starting temperature 1200 K) at 0.7 K/ps, under 0.3 GPa, and another, PET-MAD, annealed them. VASP, in r²SCAN+rVV10 without spin, then relaxed each glass's atoms and volume at 0 K. The melts were cooled under a load, which was chosen to bring six trial glasses near their measured densities. So fast a quench leaves more disorder than a real glass has, and the composition may really crystallise or unmix.", "cells": 6, "density": {"method": "The volume that VASP's r²SCAN+rVV10 gave after the learned potential's quench.", "known_error": "It was about 4% under the measured density in 32 chalcogenide glasses and films.", "g_per_cm3": 5.09}, "thermal_conductivity": {"method": "Calculated by the harmonic theory of Allen and Feldman, in r²SCAN+rVV10 without spin, by our plane-wave PAW DFT code. That relaxed each cell's atoms again at its volume, to 0.003 eV/Å, and found its force constants by perturbation theory, at 300 eV and Γ. They were interpolated to 4×4×4 wavevectors, with the long-ranged forces of the Born charges. Those forces are left out in cell 6, where the filled and empty levels at that k-point, which may be a defect's, lie within 0.5 eV, and the levels there are smeared by 0.05 eV. A mode's diffusivity sums its couplings to the others by the heat flux, and we gave that sum's delta function a Gaussian's standard deviation of 0.34 to 0.36 meV, which is four spacings of the lower half of the modes. The modes have Bose–Einstein statistics, and the structure is frozen at every temperature. Anharmonicity, the long free paths of sound waves, any electrons' heat and a film's interfaces are left out.", "known_error": "It usually reads low, and it failed its check on changes. For about 35 chalcogenide glasses and films at room temperature, it gave a median of about 0.75 of the measured value, and 0.6 to 1.15 for eight in ten. Most bulk selenides read about 0.7, as did Ge₂Sb₂Te₅, the best-measured film, while one laboratory's films and two Te-rich glasses mostly read high. It followed the changes among bulk Ge–Ga–Se glasses, but among like tellurides it did worse than assuming none. Other temperatures are unchecked, and many such glasses soften or crystallise below 600 K.", "numerical_tests": "In tests on about ten chalcogenide cells, another k-point moved the value at 300 K by up to 4%, and the recommended 500 eV by about 1% at most. Leaving out the Born charges' forces lowered it by 2 to 6%. VASP's force constants, with our own sum, gave 7% more in one cell. Twice the atoms moved GeSe₂'s by −1 ± 3%.", "cautions": ["Some of these results are doubtful; see the notes after them."], "at_300_k_w_per_m_k": 0.173, "its_standard_error_over_the_cells": 0.006, "by_cell_at_300_k_w_per_m_k": {"1": 0.18, "2": 0.189, "3": 0.185, "4": 0.168, "5": 0.157, "6": 0.156}, "thermal_diffusivity_at_300_k_mm2_per_s": 0.136, "by_temperature_w_per_m_k": {"100 K": 0.155, "150 K": 0.165, "200 K": 0.169, "250 K": 0.171, "300 K": 0.173, "400 K": 0.174, "500 K": 0.174, "600 K": 0.175}, "notes_on_the_results": {"cautions": ["In cells 2, 3, 4 and 5, some interpolated modes away from Γ are imaginary, and are left out."]}}, "minimum_thermal_conductivity": {"method": "Cahill and Pohl's formula, for comparison, with the speeds of sound from Voigt's averages of VASP's r²SCAN+rVV10 elastic constants. For those a learned potential proposed how the ions follow a strain.", "known_error": "It reads high. For about 35 chalcogenides, the value at 300 K was a median 1.3 times the measured one, and 1.1 to 2.1 for eight in ten. Such cells' Young's moduli average about 14% under the measured ones, so the speeds are probably a little low.", "longitudinal_and_transverse_speeds_km_per_s": [2.33, 1.23], "at_300_k_w_per_m_k": 0.27, "at_high_temperature_w_per_m_k": 0.27}, "thermodynamics": {"method": "Our harmonic sums over the same r²SCAN+rVV10 modes of our DFT code, at constant volume.", "known_error": "They weren't checked against measurements. They leave out anharmonicity, expansion, the glass transition and the configurational entropy.", "heat_capacity_j_per_g_k": {"100 K": 0.194, "150 K": 0.224, "200 K": 0.238, "250 K": 0.245, "300 K": 0.25, "400 K": 0.254, "500 K": 0.257, "600 K": 0.258}, "vibrational_entropy_at_300_k_j_per_k_and_mole_of_atoms": 44.1, "zero_point_energy_mev_per_atom": 23.6}, "vibrations": {"method": "Our sums over the same harmonic r²SCAN+rVV10 modes and Allen–Feldman diffusivities of our DFT code, with the cells pooled. A participation ratio is 1 where all atoms share a mode's energy equally.", "known_error": "They weren't checked against measurements. In four cells of various glasses, VASP's wavenumbers agreed within about 5 cm⁻¹ (root mean square). So small a cell describes the lowest band poorly, and overstates a localised mode's participation ratio.", "columns": ["per cent of the modes", "their mean diffusivity in mm²/s", "per cent of the conductivity at 300 K", "their mean participation ratio at Γ", "per cent of the infrared intensity at Γ, by the Born charges of cells 1, 2, 3, 4 and 5"], "by_wavenumber_per_cm": {"0 to 20": [2.8, 0.554, 11.8, 0.36, 0.5], "20 to 40": [10.0, 0.299, 23.0, 0.43, 2.5], "40 to 60": [13.1, 0.206, 20.7, 0.44, 4.4], "60 to 80": [11.9, 0.147, 13.4, 0.4, 6.4], "80 to 100": [9.8, 0.119, 8.9, 0.36, 6.7], "100 to 120": [8.1, 0.098, 5.9, 0.29, 8.0], "120 to 140": [6.7, 0.08, 4.0, 0.22, 8.6], "140 to 160": [7.2, 0.067, 3.6, 0.21, 9.1], "160 to 180": [7.5, 0.062, 3.4, 0.19, 6.7], "180 to 200": [3.8, 0.042, 1.1, 0.09, 5.0], "200 to 220": [3.3, 0.035, 0.8, 0.06, 6.3], "220 to 240": [2.0, 0.032, 0.5, 0.05, 4.4], "240 to 260": [2.4, 0.043, 0.7, 0.06, 9.0], "260 to 280": [2.7, 0.04, 0.7, 0.06, 6.5], "280 to 300": [3.5, 0.038, 0.9, 0.07, 7.9], "300 to 320": [3.2, 0.027, 0.6, 0.05, 5.4], "320 to 340": [1.7, 0.014, 0.1, 0.04, 2.2], "340 to 360": [0.3, 0.005, 0.0, 0.03, 0.6]}}, "run_times": ["r²SCAN+rVV10 relaxation, perturbation theory with a field and Allen–Feldman sums in our DFT code, 5 runs (100 atoms): 884 to 1,234 s each on 16 vCPUs (AMD EPYC).", "r²SCAN+rVV10 relaxation, perturbation theory and Allen–Feldman sums in our DFT code (100 atoms): 887 s on 16 vCPUs (AMD EPYC)."]}